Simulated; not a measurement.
{"formula": "MnTiSe3", "space_group": "P2_1/m", "property": "orbital make-up of the electronic states", "method": {"name": "r²SCAN+rVV10, with Löwdin's projections of the states", "program": "our DFT code", "known_error": "In our tests on 61 crystals, our DFT code and VASP agreed within 0.05 eV on a centre and 1 point on a share nine times in ten, but another choice of orbitals often changes a share by 10 to 60% of itself, and typically moves a centre by 0.1 eV, or by 0.3 for an early metal's d and 0.7 for a metal's p."}, "notes": ["Our DFT code projects the states on free atoms' orbitals, made orthogonal by Löwdin's method, and our own script averages over energy, so counts and shares are approximate.", "A shell's centre is the mean energy of the middle 80% of its filled states, over all its element's atoms, and its marks are the means around their 10% and 90% points. Its count includes its share of the bonds, so a formally empty shell has one too.", "Energies are from the valence-band top, and states are counted down to −12 eV, or −17 for Ti 3d and Se 4p. A shell may have gaps between its marks, so its centre is a mean and needn't be a level. Weight in a distant band can pull a mark far out, and the centre too.", "The shares of the highest filled and the lowest empty state are means over any states that are degenerate with them. Those within 0.3 eV can differ, since a flatter band nearby can outweigh that state.", "The rest of the states lies in shells that aren't named, such as most elements' outer s, or in no orbital, as between the atoms. Most metals' empty p shells aren't projected on, so their neighbours' counts and shares take in part of that weight.", "These states are calculated without spin–orbit coupling, which would split Se 4p.", "The remaining notes are on the crystal's structure and ground state.", "Without a U, the gap in r²SCAN+rVV10 of a compound with moments on an open d shell can be several times too narrow.", "r²SCAN+rVV10 can choose the wrong magnetic order, or give one to a crystal that really has none."], "structure": {"cell": {"a": 6.441, "b": 3.667, "c": 9.453, "beta": 102.85}, "sites": [["Mn", "2e", 0.1368, 0.25, 0.1823], ["Ti", "2e", 0.3275, 0.25, 0.8036], ["Se", "2e", 0.5278, 0.25, 0.3259], ["Se", "2e", 0.7385, 0.25, 0.0038], ["Se", "2e", 0.9754, 0.25, 0.661]], "relaxed_in": "r²SCAN+rVV10", "starting_structure": "a calculated one from the Alexandria database"}, "values": {"filled_shells": {"Mn 3d": {"electrons_per_atom": 5.3, "centre_eV": -3.23, "lower_mark_eV": -4.5, "upper_mark_eV": -1.3}, "Ti 3d": {"electrons_per_atom": 2.7, "centre_eV": -2.78, "lower_mark_eV": null, "upper_mark_eV": -0.7}, "Se 4p": {"electrons_per_atom": 4.7, "centre_eV": -3.09, "lower_mark_eV": -5.1, "upper_mark_eV": -1.2}}, "shares_within_0.3_eV_of_the_valence_band_top_percent": {"Se 4p": 55, "Ti 3d": 24, "Mn 3d": 18, "the rest": 3}, "shares_within_0.3_eV_of_the_conduction_band_bottom_percent": {"Ti 3d": 77, "Se 4p": 15, "Mn 3d": 3, "the rest": 4}, "shares_of_the_highest_filled_state_percent": {"Se 4p": 55, "Mn 3d": 20, "Ti 3d": 20, "the rest": 4}, "shares_of_the_lowest_empty_state_percent": {"Ti 3d": 78, "Se 4p": 12, "Mn 3d": 6, "the rest": 5}}, "ground_state": {"method": "r²SCAN+rVV10", "program": "our DFT code", "energy_above_hull_meV_per_atom": 84, "magnetic_order": "antiferromagnetic"}, "notes_on_the_results": {"notes": ["Part of Ti 3d lies far down, among the s bands, which pull its lower mark down to −7.0 eV, so that isn't given as a value."]}, "run_times": {"this_property": ["Our DFT code, r²SCAN+rVV10 single point with density of states (20 atoms, 96 k-points, 450-point k-mesh for the density of states, spin-polarised): 1.7 min on 16 vCPUs (AMD EPYC)."]}}